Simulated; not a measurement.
{"formula": "MnAl2O4", "space_group": "Fd-3m", "property": "the thermal expansion, the Grüneisen parameter, and the volume and bulk modulus when warm", "method": {"name": "quasi-harmonic phonons, starting from the crystal as relaxed in r²SCAN+U (U = 1.7 eV on Mn)", "program": "The DFT code; the learned potential PET-OMat", "settings": {"functional": "PBEsol", "axes": false}, "run_in": "PBEsol", "by_quantity": ["bulk modulus: PBEsol, Reuss's bound at 300 K, on the crystal relaxed again in that", "Grüneisen parameter, linear thermal expansion: PBEsol, quasi-harmonic to first order, at 300 K, on the crystal relaxed again in that", "heat capacity: PBEsol, quasi-harmonic to first order, at constant pressure, with the electrons' part, if any, at 300 K, on the crystal relaxed again in that", "mean linear thermal expansion: PBEsol, quasi-harmonic to first order, on the crystal relaxed again in that"], "in_general": "Phonons at a few wavevectors are calculated with the crystal pulled and pushed, after relaxing it in the chosen functional. Grüneisen's relation gives the expansion, at the volume of 0 K. Further anharmonicity and magnetic disorder are left out. For 50 simple crystals at 300 K, PBEsol and r²SCAN were typically 5–10% off measurement, and one time in ten a quarter off (Adachi, 2009; Corruccini and Gniewek, 1961; others). The DFT code gives the forces and stresses. Our own scripts take the compliance and the phonons by finite differences, and sum over the modes. Learned potentials, on structures that they relaxed, usually guide the choice of wavevectors and swelling.", "caveats": ["Learned potentials only chose its wavevectors and screened its stability.", "This first-order formula was chosen here over the full quasi-harmonic one because it matched measured expansions better, and this crystal may have been among those compared."]}, "caution": "Some of these results are doubtful; see the notes after them.", "values": {"mean_linear_thermal_expansion_at_300_K_by_PBEsol_in_10⁻⁶/K": 5.8, "mean_linear_thermal_expansion_from_300_to_1000_K_by_PBEsol_in_10⁻⁶/K": 7.7, "mean_Grüneisen_parameter_at_300_K_by_PBEsol": 1.1, "thermal_pressure_coefficient_at_300_K_by_PBEsol_in_MPa/K": 3.28, "Reuss_bulk_modulus_at_300_K_by_PBEsol_in_GPa": "187.1 (and 194.3 at 0 K without vibrations)", "heat_capacity_at_constant_pressure_at_300_K_by_PBEsol_in_J/(K·mol_of_atoms)": 17.8, "volume_at_300_K_with_vibrations_by_PBEsol_in_Å³_per_atom": "9.88 (and 9.77 without them)", "mean_linear_thermal_expansion_at_300_K_in_the_full_quasi-harmonic_approximation_by_PBEsol_in_10⁻⁶/K": 5.9, "share_of_the_positive_part_of_the_expansion_at_300_K_that_modes_with_a_negative_Grüneisen_parameter_cancel_by_PBEsol_in_%": 7}, "structure": {"origin_choice": 2, "cell": {"a": 8.209}, "sites": [["Mn", "8a", 0.125, 0.125, 0.125], ["Al", "16d", 0.5, 0.5, 0.5], ["O", "32e", 0.2665, 0.2665, 0.2665]], "relaxed_in": "r²SCAN+U (U = 1.7 eV on Mn)", "starting_structure": "a calculated one from the Materials Project"}, "notes_on_the_results": {"notes": ["Thermal expansion, quasi-harmonic to first order, in the DFT code with PBEsol, after relaxing the crystal again in that method, to 9.77 Å³ per atom. Its largest moment there is 3.80 μB, where r²SCAN+U gave 4.01. The phonons are frozen waves at 2 special wavevectors, in supercells of up to 28 atoms, with the crystal pulled and pushed by up to 0.8%. As a check, a set that samples the zone more coarsely (one special wavevector, in a supercell of 28 atoms) gives a mean coefficient of 5.9 × 10⁻⁶/K and a mean Grüneisen parameter of 1.12. Both sets were chosen by the learned potential PET-OMat, which gives 6.4 × 10⁻⁶/K for the mean coefficient, on a structure that the potential relaxed and DFT didn't.", "At 300 K the mean linear coefficient is 5.8 × 10⁻⁶/K. The mean coefficient is 3.8 at 200 K, 6.9 at 400 K, 7.5 at 500 K, 8.0 at 700 K, 8.4 at 1000 K and 8.5 at 1300 K, and averages 7.7 from 300 to 1000 K. The modes and the stiffness are kept as at 0 K, so a real crystal's coefficient usually rises further when hot. At 100 K these wavevectors give 0.8, which may be far off, since they stand poorly for the lowest modes.", "At 300 K the coefficient is the mean Grüneisen parameter, 1.10, times the heat capacity, 2.97 J/(K cm³), over three times the bulk modulus, 188.5 GPa by Reuss's bound, all at the volume that zero-point motion gives at 0 K. The first two multiply to the thermal pressure coefficient, by which the pressure rises at fixed volume: 3.28 MPa/K. The full quasi-harmonic approximation, which lets the crystal soften as it swells and here, as a simplification, takes each frequency as a straight line in the strain, gives 5.9 × 10⁻⁶/K, and in insulators tends to overshoot.", "The lowest third of the modes, at 230 cm⁻¹ on average and with 40% of their kinetic energy on Mn, have a Grüneisen parameter of 0.60, and add 1.3 × 10⁻⁶/K to the mean coefficient. For the middle third (426 cm⁻¹, 61% on O) those are 1.58 and 2.8, and for the highest (612 cm⁻¹, 81% on O) 1.32 and 1.7. In the coarser set of wavevectors the parameters differ from these by up to 0.07, and the frequencies by up to 3%. Modes with a negative Grüneisen parameter cancel 7% of what the rest adds. In the coarser set that share is 5%.", "Zero-point motion changes the static crystal's volume by +0.88%, and warming to 300 K by a further +0.22%, which makes 9.88 Å³ per atom. That takes the bulk modulus from the static crystal's 194.3 GPa to 187.1. The heat capacity at 300 K is 17.7 J/(K·mol of atoms) at constant volume, and 17.8 at constant pressure.", "The calculated modes' frequencies follow, in cm⁻¹ at the volume of 0 K, with each one's Grüneisen parameter under an even pressure in brackets. At L, which stands for 50.0% of the zone: 2 × 98 (−1.38), 2 × 158 (0.81), 184 (0.99), 209 (0.88), 2 × 220 (0.94), 232 (−0.37), 2 × 302 (1.22), 318 (1.34), 2 × 320 (0.95), 358 (1.58), 367 (0.90), 2 × 380 (1.75), 2 × 407 (1.82), 408 (2.33), 2 × 455 (1.97), 2 × 458 (1.47), 2 × 472 (1.32), 2 × 523 (1.31), 528 (1.61), 2 × 533 (1.06), 545 (1.06), 2 × 593 (1.61), 2 × 604 (1.30), 608 (1.57), 660 (1.33), 731 (1.08), 746 (1.18), 754 (1.01). At X, which stands for 50.0% of the zone: 2 × 135 (−0.33), 2 × 152 (−0.65), 2 × 197 (1.22), 2 × 224 (1.09), 2 × 291 (1.19), 2 × 314 (1.36), 2 × 341 (1.06), 2 × 355 (0.78), 2 × 373 (1.60), 2 × 403 (1.81), 2 × 404 (2.04), 2 × 463 (2.08), 2 × 469 (1.55), 2 × 507 (0.89), 2 × 507 (1.32), 2 × 574 (1.46), 2 × 586 (1.69), 2 × 597 (1.08), 2 × 607 (1.31), 2 × 664 (1.23), 2 × 741 (1.15).", "In DFT the crystal is stable at the wavevectors that were calculated, near the volume that zero-point motion gives it, and hasn't been tested elsewhere. It is stable throughout the zone in the learned potential PET-OMat, on a structure that the potential relaxed and DFT didn't. Left out are defects, melting and other changes of phase, and any anharmonicity beyond the modes' shift with strain. The spins keep their order at 0 K, so what its loss does to the volume, which makes Invar and other magnets shrink, is left out too."], "on_the_method": {"caveats": ["The modes and the stiffness are kept as at 0 K, so a real crystal's coefficient usually rises further when hot. At 100 K these wavevectors give 0.8, which may be far off, since they stand poorly for the lowest modes."]}}, "run_times": {"this_calculation": ["PBEsol single point, 10 runs (14 atoms, spin-polarised): from 4 s (4×4×4 k-mesh) to 7 s (6×6×6 k-mesh) on 4 vCPUs, summing to 59 s.", "PBEsol single point, 20 runs (28 atoms, spin-polarised): from 13 s to 42 s (both of those: 90 k-points) on 16 vCPUs, summing to 9.6 min.", "PBEsol relaxation (14 atoms, 4×4×4 k-mesh, spin-polarised, 6 steps): 7 s on 4 vCPUs (AMD EPYC).", "The learned potential PET-OMat, relaxation, and quasi-harmonic phonons in supercells (14-atom unit cell): 70 s on 4 vCPUs (AMD EPYC).", "Together these used 2.7 vCPU-hours."]}}